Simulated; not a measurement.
{"formula": "ZrNb2Mo2", "space_group": "Cmcm", "property": "relaxed structure and formation energy", "method": {"name": "r²SCAN", "program": "dft", "known_error": "On alloys and other crystals with few anions or none in our tests, it missed measured formation enthalpies by 0.05 eV per atom and volumes by 1.5% on average. Its competing phases and elements may have used any of our builds. Put on one zero, their energies agreed within 0.13 meV per atom in nine of ten, but about one magnetic run in fifty ended in another state."}, "notes": ["A learned potential took the relaxation's first steps, and DFT finished it. No distortion of lower symmetry was looked for, except any that an order of spins or orbitals brings, so the crystal may be unstable against one.", "The hull is built from a list of measured and predicted phases of these elements, in the same method. Most of those were relaxed by a learned potential and then loosely by DFT, which in a few left the potential's cell as it was.", "In our tests the cohesive energies of 22 transition metals missed by 0.4 eV per atom on average, and a compound carries its elements' errors in proportion.", "The states at the Fermi level are averaged over about 0.1 eV.", "A label such as Nb1 counts that element's sites, in the structure's order.", "The formation energy is relative to ω-Zr (lower in r²SCAN than its usual form), bcc Nb and bcc Mo."], "structure": {"cell": {"a": 3.281, "b": 22.806, "c": 4.745}, "sites": [["Zr", "4c", 0, 0.1465, 0.25], ["Nb", "4c", 0, 0.757, 0.25], ["Nb", "4c", 0, 0.9517, 0.25], ["Mo", "4c", 0, 0.3507, 0.25], ["Mo", "4c", 0, 0.5455, 0.25]], "relaxed_in": "r²SCAN", "before_relaxation": {"source": "a calculated one from the Alexandria database", "space_group": "Cmcm", "cell": {"a": 3.297, "b": 22.982, "c": 4.727}, "sites": [["Zr", "4c", 0, 0.1469, 0.25], ["Nb", "4c", 0, 0.7561, 0.25], ["Nb", "4c", 0, 0.9514, 0.25], ["Mo", "4c", 0, 0.351, 0.25], ["Mo", "4c", 0, 0.546, 0.25]]}}, "values": {"formation_energy_eV_per_atom": -0.02, "energy_above_hull_meV_per_atom": 86, "cohesive_energy_eV_per_atom": 5.98, "band_gap_eV": 0.0, "states_at_fermi_level_per_eV_per_atom": 1.07, "unenhanced_sommerfeld_coefficient_mJ_per_K2_per_mol_of_atoms": 2.52, "density_g_per_cm3": 8.77, "volume_Å3_per_atom": 17.75, "magnetic_order": "none", "dimensions_of_bonding": 3, "is_polar": false, "nearest_neighbours_Å": {"Nb–Mo": 2.69, "Zr–Mo": 2.83}, "neighbours": {"Zr": "6 Mo (2 at 2.83 and 4 at 2.89 Å), 6 Nb (2 at 3.01, 2 at 3.24 and 2 at 3.26 Å) and 2 Zr at 3.28 Å", "Nb1": "4 Mo (2 at 2.69 and 2 at 3.42 Å), 6 Nb (4 at 2.90 and 2 at 3.28 Å) and 4 Zr (2 at 3.01 and 2 at 3.24 Å)", "Nb2": "8 Mo (2 at 2.69, 2 at 2.83 and 4 at 2.89 Å), 4 Nb (2 at 3.24 and 2 at 3.28 Å) and 2 Zr at 3.26 Å", "Mo1": "6 Nb (2 at 2.69, 2 at 2.83 and 2 at 3.42 Å), 4 Zr at 2.89 Å and 4 Mo (2 at 3.28 and 2 at 3.35 Å)", "Mo2": "6 Nb (2 at 2.69 and 4 at 2.89 Å), 2 Zr at 2.83 Å and 6 Mo (2 at 3.15, 2 at 3.28 and 2 at 3.35 Å)"}, "lowest_mixture_of_other_formulas": [{"formula": "Nb5Mo4", "space_group": "P-3m1", "share_of_atoms": 0.72, "formation_energy_eV_per_atom": -0.125, "structure_is_by_analogy": true}, {"formula": "Zr", "share_of_atoms": 0.16}, {"formula": "ZrMo2", "space_group": "Fd-3m", "share_of_atoms": 0.12, "formation_energy_eV_per_atom": -0.13, "structure_is_from": "the Materials Project"}], "energy_above_that_mixture_meV_per_atom": 86}, "notes_on_the_results": {"notes": ["Another structure of this formula, one from the Materials Project in space group Fmm2, lies 69 meV per atom above the crystal.", "No lower state came from starting with parallel or opposed spins."]}, "run_times": {"relaxation_and_ground_state": ["The learned potential PET-MAD, first guess at the structure, which DFT may not use (10 atoms): 16 s on 4 vCPUs (AMD EPYC).", "r²SCAN single point, 17 runs (10 atoms): from 11 s (288 k-points, light settings) to 44 s (288 k-points, spin-polarised, light settings) on 4 vCPUs (AMD EPYC), summing to 7.7 min.", "r²SCAN single point, 2 runs (20 atoms, 144 k-points, spin-polarised, light settings): 22 to 28 s each on 16 vCPUs (AMD EPYC).", "r²SCAN relaxation, 2 runs (10 atoms, 6 steps): 14 s (336 k-points) and 17 s (540 k-points) on 16 vCPUs (AMD EPYC).", "r²SCAN single point with band energies (10 atoms, 336 k-points, bands at 227 k-points): 12 s on 16 vCPUs (AMD EPYC).", "Together these used 57 vCPU-minutes."]}}